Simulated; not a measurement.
{"formula": "NaYMgWO6", "space_group": "P2_1", "property": "second-order optical susceptibility", "method": {"name": "r²SCAN perturbation theory to third order, for the electrons at low frequency with the ions held", "program": "The DFT code, with our own scripts for the figures over directions", "known_error": "In our tests on 17 crystals with gaps over 1.5 eV in r²SCAN, a main entry was typically 15% from the one measured with infrared light and at worst 3 times it, in NaNO₂, and small entries were far rougher."}, "notes": ["The response has local fields but no excitons, and keeps r²SCAN's own gap, which is about 4.0 eV on its k-mesh, though a mesh can miss the band edges.", "d is half of χ⁽²⁾, in Voigt's notation with x, y and z along a, b and c. Symmetry, and Kleinman's at low frequency, gives the entries that aren't listed, and all change sign in the inverted crystal.", "A powder's d is Kurtz and Perry's root mean square over orientations, which ignores phase matching. The largest d is a size, without its sign.", "Miller's ratio is the powder's d over the cube of the mean linear susceptibility.", "The values leave out spin–orbit coupling.", "The remaining notes are on the crystal's structure and ground state.", "In a wide-gap oxide of Ti, V, Nb, Ta, Mo or W, the gap in r²SCAN is typically 0 to 15% below the measured edge of absorption, by our tests."], "values": {"powder_d_pm_per_V": 0.8, "largest_d_with_pump_and_harmonic_polarised_alike_pm_per_V": 1.48, "light_polarised_for_that_d": "along b", "d_pm_per_V": {"d22": 1.48, "d16": -0.82, "d14": 0.38, "d23": 0.05}, "refractive_indices_for_light_polarised": {"at θ = 4° from z and φ = 180° from x": 1.945, "at θ = 86° from z and φ = 0° from x": 1.998, "along b": 2.009}, "miller_ratio_pm_per_V": 0.031}, "structure": {"cell": {"a": 5.334, "b": 5.499, "c": 7.782, "beta": 90.32}, "sites": [["Na", "2a", 0.2471, 0, 0.0013], ["Y", "2a", 0.2636, 0.0967, 0.5007], ["Mg", "2a", 0.2499, 0.5414, 0.7527], ["W", "2a", 0.2392, 0.5346, 0.2363], ["O", "2a", 0.0529, 0.2153, 0.778], ["O", "2a", 0.075, 0.2346, 0.2172], ["O", "2a", 0.1469, 0.5009, 0.4955], ["O", "2a", 0.3272, 0.5637, 0.0117], ["O", "2a", 0.4418, 0.8129, 0.3132], ["O", "2a", 0.4665, 0.8375, 0.6868]], "relaxed_in": "r²SCAN", "starting_structure": "a calculated one from the Open Quantum Materials Database"}, "ground_state": {"method": "r²SCAN", "program": "dft", "energy_above_hull_meV_per_atom": 0, "magnetic_order": "none"}, "run_times": {"this_property": ["r²SCAN DFPT Raman tensors and χ⁽²⁾ with their ground state (20 atoms, 18 k-points, 48-point k-mesh for the density and further k-points of its own for the field's response): 2.2 min on 16 vCPUs (Intel Xeon)."]}}